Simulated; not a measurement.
{"material": "amorphous Si₆₆Ba₃₄ oxide", "family": "silicate glasses and oxynitrides", "design": {"base": "Si", "second": "Ba", "second_percent": 34, "third": null, "third_percent": 0, "fourth": null, "fourth_percent": 0, "nitrogen": 0}, "nominal_atomic_percent": {"Ba": 12.78, "O": 62.41, "Si": 24.81}, "method": "One cell of this glass, which learned potentials quenched from the melt and DFT then relaxed. One cell's values scatter about the glass's. Springs kept the hot anions from pairing. So fast a quench leaves more disorder than a real glass has, and the composition may really crystallise or unmix. VASP then calculated the cells in r²SCAN+rVV10 at one k-point, without spin. A cell counts as relaxed if no force is over 0.15 eV/Å. A learned potential proposes how the ions follow a strain or a field, and directions in which it slides are pinned. That can leave one cell's modulus a fifth too high. The moduli are Voigt's averages, an upper bound. Neighbours are counted within 1.32 times the cation's usual distance to its three nearest anions, and their means are over the cations. The mean bond length averages each kind of bond's median. The formation energy is from the elements' crystals and molecules, whose runs had their own cutoff and k-meshes, with no correction. The electrons' responses are plain r²SCAN's. The spectrum is of independent electrons on a finer mesh, with the empty bands raised by HSE06's shift. Tauc's line is fitted where α is 30,000 to 200,000 per cm, and no gap is given where it ends well below the cells' lowest transitions. The index is at 633 nm, from ε∞ in a finite field, with that spectrum's dispersion.", "check_against_measurements": {"summary": "Against measurements on dense films and bulk glasses of oxides and oxynitrides, this method's mean error, and its root-mean-square error in a change, were: density 1% low and 5% (45 cases); Young's modulus 18% low and 21% (29 cases); index 1% high and 3% (34 cases); dielectric constant κ 3% low and 37% (76 cases); Tauc gap 13% low and 23% (31 cases, and 1 with no value). Over amorphous materials of all sorts, they were 1% high and 2% for 50 bond lengths, and 1% high and 13% for 53 coordination numbers. No formation energy or thermal conductivity was compared.", "properties": {"density": {"bar": "met", "least_change_taken_as_resolved": "12%"}, "Young's modulus": {"bar": "missed, with an error in a change of 21% (23% among films), against a bar of 11% and 64% for predicting no change", "least_change_taken_as_resolved": "26%"}, "refractive index": {"bar": "missed, with an error in a change of 4.1% among films, against a bar of 3.5% and 19% for predicting no change", "least_change_taken_as_resolved": "7%"}, "dielectric constant κ": {"bar": "missed, with an error in a change of 37% (45% among films), against a bar of 15% and 90% for predicting no change", "least_change_taken_as_resolved": "57%"}, "Tauc gap": {"bar": "missed, with an error in a change of 23%, against a bar of 9% and 39% for predicting no change", "least_change_taken_as_resolved": "26%"}, "mean bond length": {"bar": "missed, with an error in a change of 2.7% among films, against a bar of 2% and 22% for predicting no change", "least_change_taken_as_resolved": "4%"}, "mean coordination number": {"bar": "missed, with an error in a change of 13% (15% among films), against a bar of 10% and 69% for predicting no change", "least_change_taken_as_resolved": "17%"}}}, "atoms_in_the_cell": {"Ba": 12, "O": 62, "Si": 25}, "density_g_per_cm3": 3.665, "youngs_modulus_gpa": 55.723, "mean_coordination": 5.216, "mean_bond_length_angstrom": 2.21, "formation_energy_ev_per_atom": -3.139, "bulk_modulus_gpa": 45.447, "shear_modulus_gpa": 21.504, "failures": [], "structure_from_the_learned_potential": {"cubic_cell_side_angstrom": 11.515, "positions_angstrom": {"Ba": [[3.925, 10.226, 3.626], [7.94, 6.417, 3.322], [10.491, 1.302, 6.391], [4.01, 6.974, 0.739], [8.511, 10.307, 3.926], [0.347, 4.864, 11.456], [0.112, 8.565, 2.262], [6.23, 1.039, 6.661], [4.832, 2.002, 0.615], [9.367, 11.503, 10.919], [4.127, 4.33, 8.935], [2.287, 6.424, 5.607]], "O": [[11.108, 10.609, 4.956], [9.053, 9.514, 8.897], [4.311, 3.791, 2.889], [1.844, 6.973, 10.552], [2.54, 0.107, 0.629], [1.658, 8.952, 4.319], [8.623, 8.425, 1.944], [1.103, 3.209, 9.362], [9.943, 7.711, 4.263], [2.097, 4.95, 7.643], [5.746, 11.324, 1.669], [0.094, 8.346, 6.291], [4.189, 9.102, 6.472], [4.085, 0.812, 5.126], [4.456, 9.872, 11.387], [2.542, 9.131, 1.529], [7.106, 2.726, 2.097], [1.411, 1.492, 2.401], [1.808, 10.335, 6.548], [2.964, 6.125, 2.969], [8.672, 3.841, 3.744], [3.799, 3.416, 5.452], [6.424, 3.32, 7.832], [2.632, 4.37, 0.938], [11.285, 5.283, 8.765], [5.462, 4.909, 11.442], [1.627, 1.828, 5.021], [10.549, 5.128, 2.331], [10.683, 1.275, 9.173], [1.744, 3.912, 3.452], [0.582, 1.737, 11.402], [9.327, 6.893, 8.898], [10.121, 6.259, 6.493], [11.46, 8.452, 9.359], [11.509, 3.474, 6.845], [7.147, 9.59, 0.038], [8.948, 8.693, 6.408], [6.239, 2.909, 4.524], [8.427, 11.248, 7.027], [11.418, 11.051, 1.215], [4.494, 6.148, 7.04], [3.026, 1.849, 7.329], [6.692, 9.298, 7.561], [2.434, 8.488, 8.324], [8.079, 4.471, 0.247], [9.629, 2.796, 1.481], [9.482, 8.347, 11.098], [6.131, 7.646, 5.486], [8.942, 4.397, 8.028], [5.601, 8.67, 1.974], [5.481, 5.355, 4.687], [8.211, 1.275, 4.286], [7.73, 1.847, 11.245], [1.921, 9.646, 10.535], [10.995, 2.723, 3.727], [1.716, 0.656, 9.245], [4.2, 1.685, 9.644], [3.752, 10.955, 8.217], [7.267, 6.902, 0.112], [7.129, 5.647, 6.765], [6.199, 10.214, 5.133], [6.973, 5.39, 9.412]], "Si": [[5.817, 9.094, 6.187], [1.075, 2.468, 3.639], [0.759, 9.642, 5.457], [0.578, 1.692, 9.742], [4.934, 3.855, 4.383], [2.878, 4.606, 2.495], [8.132, 2.922, 0.796], [2.865, 10.045, 0.268], [9.881, 8.26, 9.526], [5.755, 9.901, 0.953], [10.161, 7.753, 5.832], [3.121, 1.911, 5.707], [1.55, 8.289, 9.709], [10.053, 3.713, 2.814], [5.746, 6.178, 6.112], [9.929, 5.674, 7.99], [0.779, 4.165, 8.008], [3.023, 9.726, 7.445], [7.588, 2.579, 3.667], [8.284, 9.739, 7.466], [7.328, 4.593, 8.015], [8.07, 8.293, 0.46], [6.918, 5.386, 11.037], [1.023, 0.65, 1.05], [3.208, 0.92, 8.685]]}}, "structure_relaxed_by_dft": {"cubic_cell_side_angstrom": 11.483, "positions_angstrom": {"Ba": [[3.902, 10.165, 3.633], [7.807, 6.497, 3.329], [10.428, 1.326, 6.354], [4.006, 6.962, 0.705], [8.543, 10.323, 3.922], [0.332, 4.824, 11.42], [0.105, 8.424, 2.223], [6.208, 1.036, 6.641], [4.845, 1.999, 0.623], [9.338, 11.468, 10.864], [4.11, 4.319, 8.965], [2.283, 6.372, 5.579]], "O": [[11.071, 10.591, 4.944], [9.032, 9.487, 8.862], [4.308, 3.772, 2.877], [1.83, 6.936, 10.529], [2.504, 0.107, 0.647], [1.63, 8.877, 4.305], [8.621, 8.431, 1.937], [1.105, 3.185, 9.328], [9.913, 7.677, 4.236], [2.113, 4.948, 7.64], [5.77, 11.295, 1.707], [0.069, 8.327, 6.292], [4.18, 9.065, 6.423], [4.075, 0.826, 5.068], [4.455, 9.877, 11.38], [2.538, 9.089, 1.528], [7.11, 2.727, 2.107], [1.32, 1.485, 2.403], [1.809, 10.303, 6.508], [2.963, 6.109, 2.91], [8.637, 3.929, 3.725], [3.767, 3.415, 5.448], [6.371, 3.306, 7.827], [2.639, 4.312, 0.895], [11.258, 5.26, 8.75], [5.468, 4.868, 11.45], [1.599, 1.828, 5.021], [10.59, 5.176, 2.324], [10.643, 1.27, 9.102], [1.757, 3.897, 3.424], [0.535, 1.708, 11.359], [9.293, 6.859, 8.856], [10.092, 6.21, 6.461], [11.433, 8.418, 9.32], [0.004, 3.493, 6.808], [7.14, 9.582, 0.028], [8.896, 8.636, 6.381], [6.231, 2.935, 4.537], [8.407, 11.206, 6.969], [11.351, 10.979, 1.204], [4.491, 6.153, 7.071], [3.019, 1.817, 7.307], [6.662, 9.275, 7.551], [2.429, 8.443, 8.282], [8.098, 4.484, 0.251], [9.63, 2.835, 1.509], [9.465, 8.304, 11.058], [6.136, 7.621, 5.474], [8.913, 4.349, 8.019], [5.614, 8.624, 1.968], [5.417, 5.363, 4.692], [8.237, 1.344, 4.325], [7.737, 1.861, 11.22], [1.939, 9.607, 10.494], [10.95, 2.791, 3.766], [1.713, 0.631, 9.229], [4.195, 1.669, 9.626], [3.754, 10.9, 8.194], [7.241, 6.897, 0.117], [7.118, 5.611, 6.742], [6.202, 10.189, 5.104], [6.951, 5.379, 9.394]], "Si": [[5.81, 9.072, 6.16], [1.047, 2.477, 3.642], [0.743, 9.603, 5.435], [0.567, 1.671, 9.699], [4.906, 3.851, 4.383], [2.881, 4.581, 2.45], [8.138, 2.936, 0.808], [2.855, 10.021, 0.276], [9.856, 8.224, 9.484], [5.762, 9.882, 0.968], [10.122, 7.708, 5.809], [3.1, 1.901, 5.687], [1.55, 8.253, 9.673], [10.038, 3.784, 2.829], [5.728, 6.164, 6.119], [9.901, 5.629, 7.96], [0.792, 4.158, 7.985], [3.017, 9.684, 7.404], [7.589, 2.63, 3.683], [8.257, 9.704, 7.433], [7.299, 4.567, 8.004], [8.058, 8.282, 0.456], [6.913, 5.376, 11.022], [0.975, 0.63, 1.054], [3.206, 0.896, 8.667]]}}, "run_times": ["melt and quench on the learned potential PET-MAD-S 1.6, 6 runs (99 to 101 atoms): 3,402 to 7,316 s each on 4 vCPUs (AMD EPYC, Intel Xeon).", "r²SCAN+rVV10 relaxation in VASP, 6 runs (99 to 101 atoms): 375 to 1,752 s each on 16 vCPUs (AMD EPYC, Intel Xeon).", "r²SCAN response to a field in VASP, 4 runs (101 atoms): 921 to 1,876 s each on 16 vCPUs (AMD EPYC, Intel Xeon).", "r²SCAN+rVV10 force constants in VASP, 4 runs (101 atoms): 423 to 724 s each on 16 vCPUs (AMD EPYC, Intel Xeon).", "r²SCAN+rVV10 elastic constants in VASP, 6 runs (99 to 101 atoms): 765 to 1,608 s each on 16 vCPUs (AMD EPYC, Intel Xeon).", "HSE06 levels in VASP, 4 runs (101 atoms): 267 to 347 s each on 16 vCPUs (AMD EPYC, Intel Xeon).", "r²SCAN optical spectrum in VASP, 4 runs (101 atoms): 506 to 1,217 s each on 16 vCPUs (AMD EPYC, Intel Xeon)."]}